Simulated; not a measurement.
{"formula": "Sm5Si3C", "space_group": "P6_3/mcm", "property": "a calculation that gave no result", "of": {"calculation": "a core-hole calculation", "settings": {"element": "Si", "functional": "hse06"}}, "method": {"name": "a core-hole calculation in HSE06, for the crystal as relaxed in r²SCAN", "program": "our DFT code"}, "notes": ["The remaining notes are on the crystal's structure and ground state.", "Sm is calculated as trivalent, with its 4f electrons held in the core, so their moment and levels are left out. Its PAW file is pslibrary's, regenerated with an added f projector that was set by agreement with VASP."], "structure": {"cell": {"a": 8.644, "c": 6.661}, "sites": [["Sm", "4d", "1/3", "2/3", 0], ["Sm", "6g", 0.2223, 0, 0.25], ["Si", "6g", 0.5883, 0, 0.25], ["C", "2b", 0, 0, 0]], "relaxed_in": "r²SCAN", "starting_structure": "a calculated one from the Materials Project"}, "ground_state": {"method": "r²SCAN", "program": "our DFT code", "energy_above_hull_meV_per_atom": 65, "magnetic_order_without_4f_moments": "none"}, "notes_on_the_results": {"notes": ["Our DFT code gave no binding energy, since with the hole the supercell's moments or occupations changed by more than it allows for a hole."]}, "run_times": {"this_calculation": ["Our DFT code, HSE06 single point (18 atoms, 64 k-points): 4.3 min on 16 vCPUs (AMD EPYC).", "Our DFT code, HSE06 ΔSCF core-level binding energy from a ground state and a spin-polarised core-hole run, with its final state rejected (72 atoms, 16 k-points): 4.5 h on 32 vCPUs (Intel Xeon).", "Together these used 144 vCPU-hours."]}}